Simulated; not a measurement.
{"formula": "KCa2AcSe4", "space_group": "P2/m", "property": "relaxed structure and formation energy", "method": {"name": "r²SCAN+rVV10", "program": "dft", "known_error": "On compounds with a large volume per atom in our tests, it missed measured formation enthalpies by 0.06 eV per atom and volumes by 1.7% on average."}, "notes": ["A learned potential took the relaxation's first steps, and DFT finished it. No distortion of lower symmetry was looked for, except any that an order of spins or orbitals brings, so the crystal may be unstable against one.", "The values with spin–orbit coupling rest on a further run, with no atom moved. All the others leave it out.", "The hull is built from a list of measured and predicted phases of these elements, in the same method. Most of those were relaxed by a learned potential and then loosely by DFT, which in a few left the potential's cell as it was.", "A label such as Ca1 counts that element's sites, in the structure's order.", "The formation energy is relative to bcc K, fcc Ca, fcc Ac and trigonal Se.", "Our list of phases has no other structure of this formula, so none was compared.", "Actinium has no stable isotope, so this crystal is radioactive.", "The gap in r²SCAN+rVV10 is typically 20 to 30% too narrow, by our tests."], "structure": {"cell": {"a": 7.491, "b": 4.362, "c": 7.524, "beta": 108.62}, "sites": [["K", "1a", 0, 0, 0], ["Ca", "1f", 0, 0.5, 0.5], ["Ca", "1g", 0.5, 0, 0.5], ["Ac", "1e", 0.5, 0.5, 0], ["Se", "2m", 0.2512, 0, 0.7354], ["Se", "2n", 0.2669, 0.5, 0.2728]], "relaxed_in": "r²SCAN+rVV10", "before_relaxation": {"source": "a calculated one from the Alexandria database", "space_group": "P2/m", "cell": {"a": 7.57, "b": 4.404, "c": 7.576, "beta": 108.52}, "sites": [["K", "1a", 0, 0, 0], ["Ca", "1f", 0, 0.5, 0.5], ["Ca", "1g", 0.5, 0, 0.5], ["Ac", "1e", 0.5, 0.5, 0], ["Se", "2m", 0.2533, 0, 0.7368], ["Se", "2n", 0.2687, 0.5, 0.2731]]}}, "values": {"formation_energy_eV_per_atom": -2.161, "energy_above_hull_meV_per_atom": 55, "cohesive_energy_eV_per_atom": 4.66, "band_gap_eV": 1.78, "gap_is_direct": true, "least_direct_gap_eV": 1.78, "density_g_per_cm3": 4.72, "volume_Å3_per_atom": 29.13, "magnetic_order": "none", "formation_energy_with_spin_orbit_eV_per_atom": -2.159, "band_gap_with_spin_orbit_eV": 1.7, "least_direct_gap_with_spin_orbit_eV": 1.7, "dimensions_of_bonding": 3, "is_polar": false, "nearest_neighbours_Å": {"Ca–Se": 2.95, "Ac–Se": 3.09, "K–Se": 3.15}, "neighbours": {"K": "6 Se (2 at 3.15 and 4 at 3.22 Å) [KSe₆ octahedron, angles 85 to 95°]", "Ca1": "6 Se (2 at 3.02 and 4 at 3.05 Å) [CaSe₆ octahedron, angles 86 to 94°]", "Ca2": "6 Se (2 at 2.95 and 4 at 2.97 Å) [CaSe₆ octahedron, angles 86 to 94°]", "Ac": "6 Se (2 at 3.09 and 4 at 3.13 Å) [AcSe₆ octahedron, angles 86 to 94°]", "Se1": "3 Ca (1 at 2.95 and 2 at 3.05 Å), 2 Ac at 3.13 Å and 1 K at 3.15 Å", "Se2": "3 Ca (2 at 2.97 and 1 at 3.02 Å), 1 Ac at 3.09 Å and 2 K at 3.22 Å"}, "lowest_mixture_of_other_formulas": [{"formula": "CaSe", "space_group": "Fm-3m", "share_of_atoms": 0.5, "formation_energy_eV_per_atom": -2.337, "structure_is_from": "the Materials Project"}, {"formula": "KAcSe2", "space_group": "R-3m", "share_of_atoms": 0.5, "formation_energy_eV_per_atom": -2.096, "structure_is_by_analogy": true}], "energy_above_that_mixture_meV_per_atom": 55}, "notes_on_the_results": {"notes": ["Through its 6 Se, Ca1 shares edges with 6 Ca and 2 Ac, and corners with 6 Ac. Through its 6 Se, Ca2 shares edges with 6 Ca and 4 Ac. Through its 6 Se, Ac shares edges with 6 Ca and 2 Ac, and corners with 6 Ca. That count leaves out K.", "No moments survive from a start with parallel spins.", "The band gap is direct, at Γ."]}, "run_times": {"relaxation_and_ground_state": ["The learned potential PET-MAD, first guess at the structure, which DFT may not use (8 atoms): 11 s on 4 vCPUs (AMD EPYC).", "r²SCAN+rVV10 single point, 3 runs (8 atoms): from 23 s (32 k-points) to 84 s (168 k-points) on 4 vCPUs (Intel Xeon), summing to 3.1 min.", "r²SCAN+rVV10 relaxation (8 atoms, 48 k-points, 5 steps): 33 s on 16 vCPUs (Intel Xeon).", "r²SCAN+rVV10 single point with band energies (8 atoms, 48 k-points, bands at 108 k-points): 21 s on 16 vCPUs (Intel Xeon).", "r²SCAN+rVV10 single point with band energies (8 atoms, 48 k-points, bands at 21 k-points): 32 s on 4 vCPUs (Intel Xeon).", "r²SCAN+rVV10+SOC single point with band energies (8 atoms, 32 k-points, bands at 10 k-points): 39 s on 16 vCPUs (Intel Xeon).", "Together these used 40 vCPU-minutes."]}}